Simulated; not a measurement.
{"property": "capture of carriers at a defect's level", "host": "Hf₀.₅Zr₀.₅O₂ in hafnia's polar orthorhombic form, with Hf and Zr in alternate (001) planes", "formula": "HfZrO4", "space_group": "Pc", "defect": "Si on a site of Hf next to a vacancy of O", "symbol": "Si_Hf–v_O", "level": "(+1/0)", "lies_on": "site 3 of O's 4 kinds (2 Hf and 2 Zr at a mean 2.19 Å in the crystal)", "method": "Every value is calculated by DFT, and not measured, in our plane-wave PAW DFT code. Each is under its method's name: the screened hybrid HSE06; DD-r²SCAN, which is r²SCAN with a share of 1/ε∞ = 0.205 of unscreened exact exchange; the middle-range hybrid HISS; or plain r²SCAN, whose gap is too narrow. The cell has 144 sites, on r²SCAN's lattice, with one mean-value k-point and smooth cutoffs centred on 510 eV (HSE06 and HISS) and 540 eV (DD-r²SCAN and r²SCAN). Each charge's start came from a search of many sites, shapes and spins in r²SCAN and HSE06, on an earlier build. HSE06 relaxed those starts. To find two states that a downhill path joins, one charge's structure is then given the other charge and relaxed. Each method relaxed both states at those spins, and followed each along the line through the minima, with closed shells kept unpolarised. Lower electronic states were searched for at both minima's structures, and not at the other points. The points take a looser SCF tolerance than the default, which moved a test's energy by under 0.2 meV. Where the carrier leaves its orbital on the defect, the difference of the two curves is extended as a straight line. Levels have Kumagai and Oba's correction (Phys. Rev. B 89, 195205), and count from that method's own band edges. The ions beyond the cell are added, as a second vibration that a point charge displaces, to the relaxation energies, Huang–Rhys factors, light, barriers and cross-sections. Cross-sections follow Alkauskas, Yan and Van de Walle (Phys. Rev. B 90, 075202), on each method's anharmonic curves. All take HSE06's electron–phonon coupling with the bands within 26 meV of the edge, uncorrected for the cell's charge, and a point charge's Sommerfeld factor at HSE06's harmonic mean mass. That analysis is by our own code. There is no spin–orbit coupling, dispersion term, vibrational entropy or narrowing of the gap by vibrations.", "lab_check": {"result": "This kind missed most of the marks that were set before it was compared with measurements. Only its levels passed. The figures are HSE06's, mostly for Si, Ge and GaN, and no gate oxide or silicon nitride was checked.", "levels": "Passed in HSE06 and DD-r²SCAN, and missed in the other two. 55 of 57 were found, and missed by 0.13 eV on average (10% of the gap), and by up to 0.67. DD-r²SCAN's missed by 0.13, HISS's by 0.18 and r²SCAN's by 0.28. Differences within a host missed by 0.14 eV, which is 90% of their mean size, though those over 0.2 eV had the right sign in 93% of pairs. The only three in oxides (Ga₂O₃ and ZnO) were all about 0.4 eV too shallow (34 to 71% of their depth). HSE06's gaps of GaN and AlN are 8% too narrow, and the other hybrids' 5 to 16% too wide. Oxides' gaps may be further off.", "relaxation_energies": "Missed. 20 were too large by 0.17 eV on average (53% of the measured mean), as an offset and not a factor, and the other hybrids' were larger still. In GaN about 0.07 eV of that comes from how the measured ones are defined. Changes within a host were good to 28%, and those over 0.1 eV had the right sign in 96% of pairs. Ten phonon energies were 37% too low, largely as they leave out the ions beyond the cell.", "light": "Missed. All 16 energies were too low, by 0.45 eV on average (17%; DD-r²SCAN's missed by 12% and HISS's by 11%) and by up to 1.3 in ZnO, though changes over 0.2 eV within a host all had the right sign. Ten widths in GaN were within 11% on average, but their order was unreliable.", "cross_sections": "Missed badly. 30 of 44 got a value. The 16 that release under three times their relaxation energy were off by a median factor of 10, and by up to 10⁵. The other 14 were off by a median factor of about 6,000, and by up to 10¹⁰ or more, nearly all too low, as were all 7 at attractive centres.", "barriers": "Missed. The cross-sections' own had a value for only 11, which missed by 0.02 eV on average, or as much as their size. Of the 16 classical barriers on the curves, 8 were under 0.1 eV, and the rest were 0.12 to 2.3 eV. So a high barrier or a small cross-section here doesn't show that the real capture is slow."}, "known_error": "A random sample, of 69 levels of 25 defects, was repeated in HSE06 in a cell about twice as large, at one k-point. In gaps over 2 eV the levels moved by 0.3% of the gap on average, the relaxation energies by 1.5% of their mean and the barriers by 5% of theirs. In narrower gaps those were 1.3%, 7% and 27%, the last mostly in a few cases. Cross-sections typically moved under twofold, but at worst by over 10⁵ (in Ge). By the later, fuller set of those repeats, about one in nine distances between the minima, and one in seven Huang–Rhys factors, moved by 10% or more. Searching 26 crossings in all coordinates changed their barriers by about 20% of their mean, and lowered 5 by over 0.1 eV. In a small cell, VASP's HSE06 repeated 172 sums of the two relaxation energies to 0.3% of their mean in the wider gaps, and to 0.5% in the narrower. In one more it ended in another electronic state, and was 55% higher. A barrier that rests on an extended curve is rough. Searching 61 defects again, with three times the random moves, found a lower state at 7 of their 183 stable charges (4%).", "definitions": "Q is the mass-weighted distance along the straight line from the higher charge's minimum (x = 0) to the lower's (x = 1). A charge's relaxation energy is its energy at the other's structure above its own minimum. Its phonon energy is from the cell's curvature along Q about that minimum, and its Huang–Rhys factor counts the phonons in its relaxation. A barrier on the curves is the least classical energy at which the two states meet, with the carrier at its band's edge. Tunnelling or a crossing off the line can make a real activation energy far lower, and a repulsive centre's field adds to it. Marcus's is (released − λ)²/4λ, for the mean relaxation energy λ, where the two are within twofold. A capture is inverted if it releases more than the final charge's relaxation energy. Light's energies are vertical ones, between the level and that band's edge. They're given where they lie in the gap and both charges keep the carrier on the defect, and don't show that it glows. A width is at half height, for a Gaussian. It takes one vibration along the line for all those in the cell, and so is narrower than they would give wherever soft and stiff ones both take part. A cross-section is for direct capture by many phonons alone, into one final structure, and is the coefficient over √(3kT/m), with the density-of-states mass. It leaves out capture through excited or hydrogen-like states, other vibrations, Auger capture and light, so a real one can be far larger. The carrier is taken to be in its band, though many oxides trap holes by themselves. A host's atom between the sites, with an empty site beside it, has sometimes just swung aside by about 1 Å, with its bonds whole. A small v is a vacancy.", "notes_with_values_in_HSE06_unless_they_name_another_method": ["In this host HSE06 traps a hole with no defect, about 0.35 eV from its band's edge. So a defect binds one only by as much as its level is deeper than that.", "Some of these results are doubtful; see the notes after them."], "band_gap_eV": {"HSE06": 5.62, "DD-r²SCAN": 6.33, "HISS": 6.49, "r²SCAN": 4.47}, "level_above_valence_band_eV": {"HSE06": 4.21, "DD-r²SCAN": 4.63, "HISS": 4.88, "r²SCAN": 3.44}, "distance_between_the_minima_u½Å": {"HSE06": 2.29, "DD-r²SCAN": 2.26, "HISS": 2.3, "r²SCAN": 2.17}, "longest_move_of_an_atom_Å": {"HSE06": 0.11, "DD-r²SCAN": 0.11, "HISS": 0.11, "r²SCAN": 0.1}, "part_of_each_relaxation_energy_from_ions_beyond_the_cell_eV": 0.29, "states": [{"charge": 1, "net_spin_μB": 1, "structure_in_HSE06": "One Si lies on a 7-fold site of Hf, with 5 O at 1.72 to 1.86 Å. A 4-fold site of O is empty, 2.45 Å from the Si. Of the host's other atoms, these have drawn apart: Hf–O from 2.25 to 3.02 Å.", "relaxation_energy_eV": {"HSE06": 0.9, "DD-r²SCAN": 0.92, "HISS": 0.98, "r²SCAN": 0.82}, "phonon_energy_meV": {"HSE06": 31, "DD-r²SCAN": 32, "HISS": 33, "r²SCAN": 31}, "Huang_Rhys_factor": {"HSE06": 23.0, "DD-r²SCAN": 23.0, "HISS": 24.0, "r²SCAN": 21.0}}, {"charge": 0, "net_spin_μB": 0, "structure_in_HSE06": "One Si lies on a 7-fold site of Hf, with 5 O at 1.71 to 1.87 Å. A 4-fold site of O is empty, 2.46 Å from the Si. Of the host's other atoms, these have drawn apart: Hf–O from 2.25 to 2.99 Å.", "relaxation_energy_eV": {"HSE06": 0.84, "DD-r²SCAN": 0.87, "HISS": 0.92, "r²SCAN": 0.74}, "phonon_energy_meV": {"HSE06": 31, "DD-r²SCAN": 32, "HISS": 32, "r²SCAN": 30}, "Huang_Rhys_factor": {"HSE06": 22.0, "DD-r²SCAN": 22.0, "HISS": 23.0, "r²SCAN": 19.0}}], "electron_capture": {"reaction": "Si_Hf–v_O(+1) + e⁻ → Si_Hf–v_O(0)", "centre": "attractive", "energy_released_eV": {"HSE06": 1.41, "DD-r²SCAN": 1.71, "HISS": 1.62, "r²SCAN": 1.03}, "barrier_on_the_curves_eV": {"r²SCAN": 0.03}, "Marcus's_barrier_eV": {"HSE06": 0.08, "DD-r²SCAN": 0.18, "HISS": 0.12, "r²SCAN": 0.02}, "emitted_light_eV": {"HSE06": 0.57, "DD-r²SCAN": 0.84, "HISS": 0.69, "r²SCAN": 0.28}, "its_width_at_0_K_eV": {"DD-r²SCAN": 0.47, "HISS": 0.48}, "absorbed_light_that_frees_the_carrier_eV": {"HSE06": 2.31, "DD-r²SCAN": 2.63, "HISS": 2.59, "r²SCAN": 1.85}, "doubts_on_the_cross_section": "An attractive centre often captures much faster through its hydrogen-like states.", "direct_multiphonon_cross_section_at_300_K_cm²": {"HSE06": 2.5e-15, "DD-r²SCAN": 1.7e-16, "HISS": 9.9e-16, "r²SCAN": 1.5e-14}, "its_range_among_the_hybrids_in_decades": 1.2, "in_HSE06": {"coupling_eV_per_u½Å": 0.014, "coupling_taken_at": "Si_Hf–v_O(0)", "Sommerfeld_factor_at_300_K": 9.2, "coefficient_at_300_K_cm³_per_s": 2.2e-08, "cross_section_cm²": {"150 K": 3e-15, "450 K": 2.7e-15}, "its_activation_energy_near_300_K_eV": 0.0}}, "hole_capture": {"reaction": "Si_Hf–v_O(0) + h⁺ → Si_Hf–v_O(+1)", "centre": "neutral", "energy_released_eV": {"HSE06": 4.21, "DD-r²SCAN": 4.63, "HISS": 4.88, "r²SCAN": 3.44}, "barrier_on_the_curves_eV": {"HSE06": "over 2.5", "DD-r²SCAN": "over 2.5", "HISS": "over 2.5"}, "Marcus's_barrier_eV": {"HSE06": "over 2.5", "DD-r²SCAN": "over 2.5", "HISS": "over 2.5", "r²SCAN": 2.26}, "emitted_light_eV": {"HSE06": 3.31, "DD-r²SCAN": 3.7, "HISS": 3.9, "r²SCAN": 2.62}, "its_width_at_0_K_eV": {"HSE06": 0.49, "DD-r²SCAN": 0.5, "HISS": 0.51, "r²SCAN": 0.48}, "absorbed_light_that_frees_the_carrier_eV": {"HSE06": 5.05, "DD-r²SCAN": 5.49, "HISS": 5.8, "r²SCAN": 4.18}, "doubts_on_the_cross_section": "In HSE06 the capture releases over three times its relaxation energy, where one vibration gives far too little, and other routes usually take over.", "direct_multiphonon_cross_section_at_300_K_cm²": {"HSE06": "under 1e-24", "DD-r²SCAN": "under 1e-24", "HISS": "under 1e-24", "r²SCAN": "under 1e-24"}, "in_HSE06": {"coupling_eV_per_u½Å": 0.0047, "coupling_taken_at": "Si_Hf–v_O(+1)", "Sommerfeld_factor_at_300_K": 1.0}}, "agreement_between_methods": {"the_level_lies": {"in the gap's upper half": "HSE06, DD-r²SCAN, HISS and r²SCAN"}, "the_lower_barrier_on_the_curves_is": {"the electron's": "HSE06, DD-r²SCAN, HISS and r²SCAN"}, "the_electron's_capture_is": {"inverted": "HSE06, DD-r²SCAN, HISS and r²SCAN"}, "the_hole's_capture_is": {"inverted": "HSE06, DD-r²SCAN, HISS and r²SCAN"}, "range_of_λ_among_the_hybrids_as_percent_of_its_mean": 8}, "atoms_in_HSE06": {"orbital_that_takes_the_carrier": "By Löwdin's projections at x = 0.5 and one k-point, which can make like atoms differ, it has 30% on Hf1 (mostly d), 26% on Zr1 (mostly d) and 24% on Zr2 (mostly d), and 4% on the half of the atoms that is furthest from the defect.", "bonds_and_near_distances_that_change_most_Å_from_+1_to_0": ["Hf1–Zr1 3.488 → 3.307", "Zr1–Zr2 3.566 → 3.385", "Hf1–Zr2 3.396 → 3.244", "Zr1–O14 2.101 → 2.209", "Hf1–O13 2.108 → 2.203", "Zr2–O15 2.056 → 2.142", "Zr2–O12 2.271 → 2.333", "O11–Zr1 2.035 → 2.082", "Zr2–O10 2.179 → 2.225"], "shortest_distances_between_a_vacancy's_neighbours_Å": ["Hf–Zr 3.40 → 3.24 (3.43 in the perfect crystal)", "Hf–Zr 3.49 → 3.31 (3.48 in the perfect crystal)", "Zr–Zr 3.57 → 3.39 (3.54 in the perfect crystal)", "Zr–Si 3.66 → 3.61 (3.48 in the perfect crystal)", "Hf–Si 3.79 → 3.75 (3.53 in the perfect crystal)", "Zr–Si 4.05 → 4.00 (3.90 in the perfect crystal)"], "columns": "atom | place at x = 0, in Å from the defect's middle | move to x = 1, in Å | moments at x = 0 and 1, in μB | Bader charges likewise", "nearest_atoms": ["Si1 | 0.84 -0.60 0.66 | -0.01 -0.01 0.01 | 0.01 0.00 | 3.28 3.27", "O1 | -0.12 -1.82 -0.07 | 0.00 -0.01 0.01 | 0.00 0.00 | -1.54 -1.54", "O2 | 1.20 0.53 -0.63 | 0.03 -0.01 0.03 | 0.01 0.00 | -1.51 -1.51", "O3 | 1.21 -1.35 2.22 | 0.01 -0.01 0.00 | 0.00 0.00 | -1.50 -1.51", "O4 | 2.39 -1.39 0.01 | 0.00 -0.02 0.00 | 0.00 0.00 | -1.46 -1.46", "O5 | -0.45 0.49 1.45 | 0.01 -0.02 0.04 | 0.02 0.00 | -1.50 -1.50", "Hf1 | -1.94 1.97 0.58 | 0.01 -0.05 -0.09 | 0.29 0.00 | 2.48 2.23", "Zr1 | -2.25 -0.40 -1.96 | 0.06 0.09 0.03 | 0.25 0.00 | 2.56 2.38", "Zr2 | 0.39 1.99 -1.89 | -0.06 -0.05 0.06 | 0.20 0.00 | 2.62 2.45", "O6 | 2.06 0.95 1.80 | 0.01 0.01 0.01 | 0.00 0.00 | -1.38 -1.38", "O7 | -0.64 0.57 -3.10 | 0.00 0.00 -0.05 | 0.02 0.00 | -1.41 -1.40", "O8 | -0.20 2.94 -0.14 | 0.01 0.03 0.03 | 0.03 0.00 | -1.39 -1.38", "O9 | -3.47 0.98 -0.65 | -0.05 -0.01 0.00 | 0.03 0.00 | -1.41 -1.39", "O10 | -1.35 3.01 -2.72 | 0.00 0.04 -0.06 | 0.02 0.00 | -1.37 -1.37", "O11 | -1.35 -2.09 -2.65 | 0.01 0.01 0.01 | 0.00 0.00 | -1.36 -1.37", "O12 | 2.01 0.97 -3.12 | 0.00 -0.02 0.00 | 0.00 0.00 | -1.39 -1.39", "O13 | -1.34 2.88 2.38 | 0.01 0.00 0.00 | 0.01 0.00 | -1.37 -1.37", "O14 | -3.97 -1.38 -2.67 | -0.02 0.01 0.01 | 0.01 0.00 | -1.35 -1.36", "O15 | 1.28 3.67 -2.69 | -0.02 0.02 0.02 | 0.01 0.00 | -1.36 -1.37"]}, "curves_in_HSE06": {"columns": "x | Q in u½Å | the cell's energy in eV above its own minimum, of Si_Hf–v_O(+1) | of Si_Hf–v_O(0). Brackets mark a point that the curve leaves out, as one charge's electrons are changing their state there or before it, and a dash one that wasn't obtained.", "points": ["-2.13 | -4.88 | 2.400 | –", "-1.52 | -3.48 | 1.380 | (2.798)", "-0.99 | -2.26 | 0.597 | (1.949)", "-0.48 | -1.09 | 0.139 | 1.159", "0.00 | 0.00 | 0.000 | 0.558", "0.25 | 0.57 | 0.038 | 0.320", "0.50 | 1.14 | 0.154 | 0.144", "0.75 | 1.72 | 0.347 | 0.037", "1.00 | 2.29 | 0.618 | 0.000", "1.49 | 3.41 | 1.375 | 0.146", "1.99 | 4.55 | 2.456 | 0.608", "2.49 | 5.70 | 3.859 | 1.408", "3.01 | 6.88 | 5.645 | 2.609"]}, "host_crystal": {"primitive_cell_Å": ["0.0000 5.0511 0.0000", "-0.0077 0.0000 5.0781", "5.2654 0.0000 -0.0080"], "supercell_matrix": [[-2, 1, -1], [1, -2, -1], [-1, -2, 1]], "nearest_image_Å": 12.5, "means_over_directions_in_r²SCAN": {"optical_permittivity": 4.88, "static_permittivity": 23.6, "mean_longitudinal_optical_phonon_meV": 83}, "masses_of_one_band_and_valley_in_HSE06": {"electron": {"density_of_states": 1.8, "harmonic_mean": 1.8}, "hole": {"density_of_states": 2.5, "harmonic_mean": 1.7}}}, "notes_on_the_results": {"notes_with_values_in_HSE06_unless_they_name_another_method": ["Si_Hf–v_O(+1) is never the lowest charge (a negative U), by at least 0.07 eV: +2 and 0 are equal at 4.14 eV from the valence band's edge, though their lowest states and its own aren't all on one kind of site.", "The level between the two charges' lowest states, which needs a change of site, is at 4.08 eV from the valence band's edge."]}, "run_times": ["HSE06 relaxation and search for lower electronic states in our DFT code, 4 runs (143 atoms): 30 to 32 s each on one H100.", "HSE06 in our DFT code: both charges' relaxations, the points of both curves, and the searches for lower electronic states (143 atoms): 242 s on one H100.", "HSE06 relaxation of the perfect supercell, and band edges in the primitive cell, in our DFT code (144 atoms): 24 s on one H200.", "HSE06 electron–phonon couplings with the band edges in our DFT code (143 atoms): 148 s on one H100.", "DD-r²SCAN in our DFT code: both charges' relaxations, the points of both curves, and the searches for lower electronic states (143 atoms): 251 s on one H100.", "DD-r²SCAN relaxation of the perfect supercell, and band edges in the primitive cell, in our DFT code (144 atoms): 24 s on one H200.", "HISS in our DFT code: both charges' relaxations, the points of both curves, and the searches for lower electronic states (143 atoms): 277 s on one H100.", "HISS relaxation of the perfect supercell, and band edges in the primitive cell, in our DFT code (144 atoms): 34 s on one H200.", "r²SCAN in our DFT code: both charges' relaxations, the points of both curves, and the searches for lower electronic states (143 atoms): 1,164 s on 32 vCPUs (AMD EPYC 9755).", "r²SCAN relaxation of the perfect supercell, and band edges in the primitive cell, in our DFT code (144 atoms): 17 s on 32 vCPUs (AMD EPYC)."]}